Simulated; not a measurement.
{"formula": "Au7Zn5", "space_group": "C2/m", "property": "Bader charges", "method": {"name": "r²SCAN, with Bader's analysis of the density", "program": "our DFT code", "known_error": "In our tests on over 100 crystals, our DFT code's and VASP's mean charges of an element differed by 0.01 e in the median, and by about 0.3 e at most, in perchlorates, where our DFT code's match a calculation with all the electrons."}, "notes": ["Sites are numbered by element in the order of the structure's list, and are given only where an element's atoms differ by 0.05 e or more.", "A Bader charge is not an oxidation state: in a salt it's usually smaller, and in an alloy it also counts how the atoms share the space.", "Our own script averages the atoms' charges, and gives any maximum of the density on a bond between two like atoms of a non-metal or metalloid to those atoms.", "Electrons between the atoms, as in an electride, count as an atom's unless the density has a maximum there.", "The values leave out spin–orbit coupling."], "caution": "The crystal's structure or ground state is in some doubt; see the notes after the results.", "structure": {"cell": {"a": 12.024, "b": 3.863, "c": 9.342, "beta": 116.21}, "sites": [["Au", "2a", 0, 0, 0], ["Au", "4i", 0.1145, 0, 0.7742], ["Au", "4i", 0.1497, 0, 0.4908], ["Au", "4i", 0.4154, 0, 0.7556], ["Zn", "2d", 0, 0.5, 0.5], ["Zn", "4i", 0.248, 0, 0.2717], ["Zn", "4i", 0.3401, 0, 0.0051]], "relaxed_in": "r²SCAN", "starting_structure": "a calculated one from the Alexandria database"}, "values": {"mean_charges_e": {"Au": -0.42, "Zn": 0.59}, "charges_of_unlike_sites_e": {"Au1": -0.39, "Au2": -0.56, "Au3": -0.39, "Au4": -0.33}, "mean_basin_volumes_Å3": {"Au": 19.3, "Zn": 11.9}}, "ground_state": {"method": "r²SCAN", "program": "our DFT code", "energy_above_hull_meV_per_atom": 32, "magnetic_order": "none"}, "notes_on_the_results": {"notes": ["The remaining notes are on the crystal's structure and ground state.", "The crystal's relaxation moved far from the starting structure."]}, "run_times": {"this_property": ["Our DFT code, r²SCAN single point with Bader charges (12 atoms, 480 k-points): 18 s on 16 vCPUs (AMD EPYC)."]}}